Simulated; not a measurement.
{"series": "Monolayers with N on the site of an anion beside N on the site of an anion in the same plane of atoms", "what_changes": "the host", "about": "These values are gathered from the members' own records, and the series may have further members that aren't given here. A pair of members is compared in the methods that have both. The methods disagree on it if two put it in opposite orders, each by more than any stated margin, and it's otherwise too close to tell if one is within that margin. Signs are counted likewise. A percentage is null where the mean size is within the margin. Agreement between methods doesn't show that they're right.", "quantities": [{"quantity": "the neutral defect's formation energy, with every element from its own phase, in eV", "methods_and_checks": ["Plane-wave DFT, of single defects or pairs in free-standing monolayers, in cells of 72 to 252 sites at Γ, with no spin–orbit coupling. Each charge's lowest shape and spin was searched for, and charged cells are corrected to a lone defect. HSE06, r²SCAN+rVV10 and rev-vdW-DF2 are relaxed on their own lattices. The screened hybrid, whose exact exchange follows the sheet's screening, is a single point on HSE06's structure. X_Y is X on a site of Y, v a vacancy, ad an adatom and i an interstitial. The levels missed their lab check, by about 15% of the gap against 12 that were measured on substrates, and ordered those no better than chance. HSE06's type of doping was right in 24 of 26 cases. No formation energy was checked against a measurement."], "members": [{"member": "N_S–N_S in MoS₂", "HSE06": 4.39, "r²SCAN+rVV10": 3.58, "rev-vdW-DF2": 3.4}, {"member": "N_S–N_S in WS₂", "HSE06": 3.91, "r²SCAN+rVV10": 3.1, "rev-vdW-DF2": 2.95}, {"member": "N_Se–N_Se in WSe₂", "HSE06": 2.97, "r²SCAN+rVV10": 2.06, "rev-vdW-DF2": 1.78}, {"member": "N_Se–N_Se in MoSe₂", "HSE06": 3.61, "r²SCAN+rVV10": 2.72, "rev-vdW-DF2": 2.4}, {"member": "N_Te–N_Te in MoTe₂", "HSE06": 2.37, "r²SCAN+rVV10": 1.44, "rev-vdW-DF2": 1.14}, {"member": "N_Se–N_Se in InSe", "note": "At the charge 0, r²SCAN+rVV10 has another shape or spin than HSE06, and rev-vdW-DF2 starts from that.", "HSE06": 6.47, "r²SCAN+rVV10": 5.67, "rev-vdW-DF2": 5.31}, {"member": "N_S–N_S in HfS₂", "note": "The defect overlaps its images, so this value depends on the cell's size. In r²SCAN+rVV10 it moves by +0.41 eV from Γ to the zone's boundary. In r²SCAN+rVV10 and rev-vdW-DF2 a carrier spreads over the cell, unlike in HSE06. At the charge 0, r²SCAN+rVV10 has another shape or spin than HSE06, and rev-vdW-DF2 starts from that.", "HSE06": 4.06, "r²SCAN+rVV10": 3.53, "rev-vdW-DF2": 2.87}, {"member": "N_Se–N_Se in PtSe₂", "note": "The defect overlaps its images, so this value depends on the cell's size. In r²SCAN+rVV10 it moves by +0.17 eV from Γ to the zone's boundary.", "HSE06": 7.35, "r²SCAN+rVV10": 6.44, "rev-vdW-DF2": 6.27}, {"member": "N_S–N_S in SnS₂", "HSE06": 5.77, "r²SCAN+rVV10": 5.48, "rev-vdW-DF2": 5.0}, {"member": "N_Se–N_Se in SnSe₂", "note": "The defect overlaps its images, so this value depends on the cell's size. In r²SCAN+rVV10 it moves by +0.14 eV from Γ to the zone's boundary.", "HSE06": 5.48, "r²SCAN+rVV10": 5.06, "rev-vdW-DF2": 4.52}], "agreement": {"margin": 0.1, "all methods": {"on_each_member's_sign": {"agree": 10, "disagree": 0}, "on_each_pair's_order": {"agree": 43, "disagree": 0, "too_close_to_tell": 2}}, "r²SCAN+rVV10 against HSE06": {"on_each_member's_sign": {"agree": 10, "disagree": 0}, "on_each_pair's_order": {"agree": 44, "disagree": 0, "too_close_to_tell": 1}, "mean_difference": -0.73, "mean_absolute_difference_as_percent_of_the_mean_size": 15.7, "mean_absolute_difference_in_changes_between_members_as_percent_of_their_mean_size": 13.3}, "rev-vdW-DF2 against HSE06": {"on_each_member's_sign": {"agree": 10, "disagree": 0}, "on_each_pair's_order": {"agree": 44, "disagree": 0, "too_close_to_tell": 1}, "mean_difference": -1.07, "mean_absolute_difference_as_percent_of_the_mean_size": 23.2, "mean_absolute_difference_in_changes_between_members_as_percent_of_their_mean_size": 9.1}}}, {"quantity": "the (+1/0) level, in eV above the middle of each method's own gap", "methods_and_checks": ["Plane-wave DFT, of single defects or pairs in free-standing monolayers, in cells of 72 to 252 sites at Γ, with no spin–orbit coupling. Each charge's lowest shape and spin was searched for, and charged cells are corrected to a lone defect. HSE06, r²SCAN+rVV10 and rev-vdW-DF2 are relaxed on their own lattices. The screened hybrid, whose exact exchange follows the sheet's screening, is a single point on HSE06's structure. X_Y is X on a site of Y, v a vacancy, ad an adatom and i an interstitial. The levels missed their lab check, by about 15% of the gap against 12 that were measured on substrates, and ordered those no better than chance. HSE06's type of doping was right in 24 of 26 cases. No formation energy was checked against a measurement."], "members": [{"member": "N_S–N_S in MoS₂", "note": "HSE06's gap is 2.22 eV.", "HSE06": -1.17, "screened hybrid": -1.15, "r²SCAN+rVV10": -1.09, "rev-vdW-DF2": -1.1}, {"member": "N_S–N_S in WS₂", "note": "HSE06's gap is 2.36 eV.", "HSE06": -1.42, "screened hybrid": -1.38, "r²SCAN+rVV10": -1.3, "rev-vdW-DF2": -1.28}, {"member": "N_Se–N_Se in WSe₂", "note": "No such level was found in or near the gap."}, {"member": "N_Se–N_Se in MoSe₂", "note": "HSE06's gap is 1.98 eV.", "HSE06": -1.09, "screened hybrid": -1.06, "r²SCAN+rVV10": -0.99, "rev-vdW-DF2": -1.01}, {"member": "N_Te–N_Te in MoTe₂", "note": "HSE06's gap is 1.57 eV.", "HSE06": -0.81, "screened hybrid": -0.77, "r²SCAN+rVV10": -0.74, "rev-vdW-DF2": -0.75}, {"member": "N_Se–N_Se in InSe", "note": "HSE06's gap is 2.27 eV. At the charge 0, r²SCAN+rVV10 has another shape or spin than HSE06, and rev-vdW-DF2 starts from that.", "HSE06": -1.06, "screened hybrid": -1.02, "r²SCAN+rVV10": -1.04, "rev-vdW-DF2": -0.8}, {"member": "N_S–N_S in HfS₂", "note": "HSE06's gap is 2.18 eV. The defect overlaps its images, so this value depends on the cell's size. In r²SCAN+rVV10 it moves by +0.33 eV from Γ to the zone's boundary. In r²SCAN+rVV10, rev-vdW-DF2 and r²SCAN+rVV10 with spin–orbit coupling a carrier spreads over the cell, unlike in HSE06. At the charge 0, r²SCAN+rVV10 has another shape or spin than HSE06, and rev-vdW-DF2 starts from that.", "HSE06": -0.83, "screened hybrid": -0.82, "r²SCAN+rVV10": -1.08, "rev-vdW-DF2": -1.44}, {"member": "N_Se–N_Se in PtSe₂", "note": "HSE06's gap is 1.98 eV. At the charge +1 the carrier is lower when spread over the cell in HSE06, where a higher state that holds it is counted.", "HSE06": -1.35, "screened hybrid": -1.21, "r²SCAN+rVV10": -1.11, "rev-vdW-DF2": -0.8}, {"member": "N_S–N_S in SnS₂", "note": "HSE06's gap is 2.52 eV. In HSE06 the charge +1 is never the lowest (negative U).", "HSE06": -0.45, "screened hybrid": -0.44, "r²SCAN+rVV10": -0.52, "rev-vdW-DF2": -0.53}, {"member": "N_Se–N_Se in SnSe₂", "note": "HSE06's gap is 1.52 eV. In HSE06 the charge +1 is never the lowest (negative U).", "HSE06": -0.35, "screened hybrid": -0.36, "r²SCAN+rVV10": -0.4, "rev-vdW-DF2": -0.4}], "agreement": {"margin": 0.1, "all methods": {"on_each_member's_sign": {"agree": 9, "disagree": 0}, "on_each_pair's_order": {"agree": 20, "disagree": 7, "too_close_to_tell": 9}}, "screened hybrid against HSE06": {"on_each_member's_sign": {"agree": 9, "disagree": 0}, "on_each_pair's_order": {"agree": 30, "disagree": 0, "too_close_to_tell": 6}, "mean_difference": 0.0356, "mean_absolute_difference_as_percent_of_the_mean_size": 4.0, "mean_absolute_difference_in_changes_between_members_as_percent_of_their_mean_size": 9.7}, "r²SCAN+rVV10 against HSE06": {"on_each_member's_sign": {"agree": 9, "disagree": 0}, "on_each_pair's_order": {"agree": 24, "disagree": 0, "too_close_to_tell": 12}, "mean_difference": 0.0289, "mean_absolute_difference_as_percent_of_the_mean_size": 11.7, "mean_absolute_difference_in_changes_between_members_as_percent_of_their_mean_size": 36.3}, "rev-vdW-DF2 against HSE06": {"on_each_member's_sign": {"agree": 9, "disagree": 0}, "on_each_pair's_order": {"agree": 21, "disagree": 7, "too_close_to_tell": 8}, "mean_difference": 0.0467, "mean_absolute_difference_as_percent_of_the_mean_size": 22.3, "mean_absolute_difference_in_changes_between_members_as_percent_of_their_mean_size": 76.1}}}, {"quantity": "the (0/-1) level, in eV above the middle of each method's own gap", "methods_and_checks": ["Plane-wave DFT, of single defects or pairs in free-standing monolayers, in cells of 72 to 252 sites at Γ, with no spin–orbit coupling. Each charge's lowest shape and spin was searched for, and charged cells are corrected to a lone defect. HSE06, r²SCAN+rVV10 and rev-vdW-DF2 are relaxed on their own lattices. The screened hybrid, whose exact exchange follows the sheet's screening, is a single point on HSE06's structure. X_Y is X on a site of Y, v a vacancy, ad an adatom and i an interstitial. The levels missed their lab check, by about 15% of the gap against 12 that were measured on substrates, and ordered those no better than chance. HSE06's type of doping was right in 24 of 26 cases. No formation energy was checked against a measurement."], "members": [{"member": "N_S–N_S in MoS₂", "note": "HSE06's gap is 2.22 eV.", "HSE06": 0.06, "screened hybrid": 0.08, "r²SCAN+rVV10": 0.14, "rev-vdW-DF2": 0.16}, {"member": "N_S–N_S in WS₂", "note": "HSE06's gap is 2.36 eV.", "HSE06": -0.06, "screened hybrid": -0.04, "r²SCAN+rVV10": 0.03, "rev-vdW-DF2": 0.04}, {"member": "N_Se–N_Se in WSe₂", "note": "HSE06's gap is 2.08 eV.", "HSE06": -0.07, "screened hybrid": -0.04, "r²SCAN+rVV10": 0.01, "rev-vdW-DF2": 0.03}, {"member": "N_Se–N_Se in MoSe₂", "note": "HSE06's gap is 1.98 eV.", "HSE06": 0.05, "screened hybrid": 0.08, "r²SCAN+rVV10": 0.13, "rev-vdW-DF2": 0.14}, {"member": "N_Te–N_Te in MoTe₂", "note": "HSE06's gap is 1.57 eV.", "HSE06": 0.13, "screened hybrid": 0.16, "r²SCAN+rVV10": 0.19, "rev-vdW-DF2": 0.21}, {"member": "N_Se–N_Se in InSe", "note": "HSE06's gap is 2.27 eV. At the charge 0, r²SCAN+rVV10 has another shape or spin than HSE06, and rev-vdW-DF2 starts from that.", "HSE06": 0.39, "screened hybrid": 0.22, "r²SCAN+rVV10": 0.2, "rev-vdW-DF2": 0.38}, {"member": "N_S–N_S in HfS₂", "note": "HSE06's gap is 2.18 eV. A carrier spreads over the cell at one of the two charges, so this value depends on the cell's size. In r²SCAN+rVV10 it moves by -0.18 eV from Γ to the zone's boundary. At the charge 0, r²SCAN+rVV10 has another shape or spin than HSE06, and rev-vdW-DF2 starts from that. In HSE06 the charge -1 is never the lowest (negative U).", "HSE06": -0.2, "screened hybrid": -0.39, "r²SCAN+rVV10": -0.58, "rev-vdW-DF2": -0.39}, {"member": "N_Se–N_Se in PtSe₂", "note": "HSE06's gap is 1.98 eV.", "HSE06": 0.85, "screened hybrid": 0.85, "r²SCAN+rVV10": 0.78, "rev-vdW-DF2": 0.63}, {"member": "N_S–N_S in SnS₂", "note": "HSE06's gap is 2.52 eV.", "HSE06": 0.58, "screened hybrid": 0.36, "r²SCAN+rVV10": 0.26, "rev-vdW-DF2": 0.75}, {"member": "N_Se–N_Se in SnSe₂", "note": "HSE06's gap is 1.52 eV.", "HSE06": 0.91, "screened hybrid": 0.69, "r²SCAN+rVV10": 0.6, "rev-vdW-DF2": 1.05}], "agreement": {"margin": 0.1, "all methods": {"on_each_member's_sign": {"agree": 6, "disagree": 0, "too_close_to_tell": 4}, "on_each_pair's_order": {"agree": 33, "disagree": 2, "too_close_to_tell": 10}}, "screened hybrid against HSE06": {"on_each_member's_sign": {"agree": 6, "disagree": 0, "too_close_to_tell": 4}, "on_each_pair's_order": {"agree": 39, "disagree": 0, "too_close_to_tell": 6}, "mean_difference": -0.067, "mean_absolute_difference_as_percent_of_the_mean_size": 28.2, "mean_absolute_difference_in_changes_between_members_as_percent_of_their_mean_size": 27.5}, "r²SCAN+rVV10 against HSE06": {"on_each_member's_sign": {"agree": 6, "disagree": 0, "too_close_to_tell": 4}, "on_each_pair's_order": {"agree": 34, "disagree": 0, "too_close_to_tell": 11}, "mean_difference": -0.088, "mean_absolute_difference_as_percent_of_the_mean_size": 50.3, "mean_absolute_difference_in_changes_between_members_as_percent_of_their_mean_size": 47.9}, "rev-vdW-DF2 against HSE06": {"on_each_member's_sign": {"agree": 6, "disagree": 0, "too_close_to_tell": 4}, "on_each_pair's_order": {"agree": 38, "disagree": 1, "too_close_to_tell": 6}, "mean_difference": 0.036, "mean_absolute_difference_as_percent_of_the_mean_size": 36.4, "mean_absolute_difference_in_changes_between_members_as_percent_of_their_mean_size": 31.1}}}]}